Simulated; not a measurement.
{"formula": "Fe2CoSi", "space_group": "F-43m", "property": "relaxed structure and ground state", "method": {"name": "BEEF-vdW", "program": "VASP 6.6.1", "in_general": "The crystal is relaxed with density functional theory in VASP, a plane-wave PAW code, using BEEF-vdW, a nonlocal van der Waals functional that was trained on molecules, solids and surfaces, with spin. DFT starts from a learned potential's guess (PET-MAD or PET-OMat) where that lies near the starting structure, and from the starting structure too where the guess goes far. A few collinear magnetic orders are tried wherever a moment survives, and the relaxation keeps the starting symmetry unless such an order lowers it. All this is at 0 K, for perfectly ordered crystals, without zero-point energy, spin–orbit coupling or a Hubbard U. VASP gives the energies, forces and stresses, and our own optimiser moves the atoms and the cell, with the stress corrected for the finite cutoff."}, "values": {"volume_Å3_per_atom": 11.11, "density_g_per_cm3": 7.43, "formation_energy_eV_per_atom": -0.341, "band_gap_eV": 0.0, "magnetic_order": "ferromagnetic", "net_spin_moment_μB_per_formula_unit": 5.03, "largest_atomic_spin_moment_μB": 2.7}, "structure": {"cell": {"a": 5.622}, "sites": [["Fe", "4a", 0, 0, 0], ["Fe", "4c", 0.25, 0.25, 0.25], ["Co", "4b", 0.5, 0.5, 0.5], ["Si", "4d", 0.75, 0.75, 0.75]], "relaxed_in": "BEEF-vdW", "starting_structure": "a calculated one from the Materials Project", "before_relaxation": {"space_group": "F-43m", "cell": {"a": 5.559}, "sites": [["Fe", "4a", 0, 0, 0], ["Fe", "4c", 0.25, 0.25, 0.25], ["Co", "4b", 0.5, 0.5, 0.5], ["Si", "4d", 0.75, 0.75, 0.75]]}}, "notes_on_the_results": {"notes": ["Relaxed Fe₂CoSi: space group F-43m, 4 atoms in the primitive cell, 11.11 Å³ per atom, 7.43 g/cm³", "Neighbours: Fe1 has 4 Fe at 2.43 Å, 4 Si at 2.43 Å and 6 Co at 2.81 Å. Fe2 has 4 Co at 2.43 Å, 4 Fe at 2.43 Å and 6 Si at 2.81 Å. Co has 10 Fe (4 at 2.43 and 6 at 2.81 Å) and 4 Si at 2.43 Å. Si has 10 Fe (4 at 2.43 and 6 at 2.81 Å) and 4 Co at 2.43 Å. The shortest Co–Co distance is 3.98 Å and Si–Si 3.98 Å.", "Formation energy: −0.341 eV per atom, from ferromagnetic bcc Fe (space group Im-3m), ferromagnetic hcp Co (space group P6_3/mmc) and Si (space group Fd-3m).", "Magnetism: ferromagnetic, with a net moment of 5.03 μB per formula unit (μ₀M = 1.319 T). The moments within atomic spheres, whose radii are about 0.4 of each atom's shortest bond and so grow with it, are Fe1 1.44, Fe2 2.70, Co 1.08, Si −0.05 μB.", "This is the lowest state found from 16 collinear starts (one more did not converge). On the structure relaxed from parallel spins, rougher runs with fewer k-points give the states these energies in meV per Fe or Co atom, by the share of pairs that are opposed: parallel, 0; 1/4 of Fe1–Fe2 at 2.43 Å and 1/3 of Co–Fe1 at 2.81 Å, +105; 1/4 of Fe1–Fe2 at 2.43 Å and half of Co–Fe1 at 2.81 Å (0.9 μB on Co), +124. With each relaxed and with the full k-points, the best other state of short period lies 122 meV per Fe or Co atom higher. An order that turns over less often, as with two layers up and two down, or unevenly, as with one spin in four, lies closer to parallel spins, at +105 meV per Fe or Co atom in the rougher runs, but isn't counted as the best other state. The list leaves out further states, from +163 up.", "Band gap (BEEF-vdW): none, so it is a metal. The density of states at the Fermi level, averaged over about 0.1 eV, is 0.38 per eV per atom. Its spin polarisation is 52%, in favour of the majority spin."]}, "run_times": {"this_calculation": ["The learned potential PET-OMat, first guess at the structure, which DFT may not use (4 atoms): 11 s on 4 vCPUs (AMD EPYC).", "VASP, BEEF-vdW single point, 18 runs: from 18 s (4 atoms, 5×5×5 k-mesh, spin-polarised, light settings) to 43 min (8 atoms, 256 k-points, spin-polarised, light settings) on 16 vCPUs, summing to 89 min.", "VASP, BEEF-vdW single point (16 atoms, 128 k-points, spin-polarised, light settings): 52 min on 32 vCPUs (Intel Xeon).", "The learned potential PET-OMat, finite-difference Hessian to precondition DFT's relaxation, 4 runs: from 9 s (8 atoms) to 13 s (4 atoms) on 4 vCPUs, summing to 42 s.", "VASP, BEEF-vdW relaxation, 4 runs (spin-polarised, 3 steps): from 75 s (4 atoms, 432 k-points) to 7.6 min (8 atoms, 256 k-points) on 16 vCPUs, summing to 21 min.", "VASP, BEEF-vdW single point, with its SCF unconverged, 2 runs (8 atoms, 256 k-points, spin-polarised, light settings): 65 to 68 min each on 16 vCPUs (AMD EPYC).", "VASP, check of an input that wasn't run, unfinished: 2 s on 16 vCPUs (Intel Xeon).", "VASP, BEEF-vdW single point with band energies (4 atoms, 14×14×14 k-mesh, bands at 96 k-points, spin-polarised): 98 s on 16 vCPUs (Intel Xeon).", "Together these used 93 vCPU-hours."]}}